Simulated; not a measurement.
{"formula": "RbAgHfTe3", "space_group": "P2_1/m", "property": "spin–orbit splittings at the band edges", "method": {"name": "r²SCAN with spin–orbit coupling", "program": "dft", "known_error": "In our tests on 11 semiconductors with no atom heavier than tellurium, r²SCAN's split-off energies were typically 5% under the measured ones (in Carrier and Wei, arXiv:cond-mat/0403409), while its gaps are usually too narrow, and its spin splittings have had only one test against measurement (Sakano et al., arXiv:1205.3005)."}, "notes": ["The bands, and so the gap, were made self-consistent with spin–orbit coupling, with no atom moved.", "The crystal has an inversion, which with time reversal keeps every level twofold, so no band's spins are split.", "Coordinates of k are in the reciprocal axes of the conventional cell.", "The remaining notes are on the crystal's structure and ground state.", "r²SCAN+rVV10 puts Cu's and Ag's filled d levels too high, so such a compound's gap is typically 0.6 to 1.1 eV too narrow, and can close.", "With spin–orbit coupling a gap in r²SCAN+rVV10 is usually too narrow, so it needn't be nearer the real one than the gap without."], "values": {"r²SCAN_gap_without_the_coupling_eV": 0.43, "r²SCAN_gap_with_the_coupling_eV": 0.3, "valence_top_at": "Γ", "conduction_bottom_at": "zone-boundary point k = (0, 0, 0.5)", "valence_spin_splitting_meV": 0, "valence_spin_splitting_coefficient_α_eV_Å": 0, "conduction_spin_splitting_meV": 0, "conduction_spin_splitting_coefficient_α_eV_Å": 0}, "structure": {"cell": {"a": 8.935, "b": 4.213, "c": 10.881, "beta": 111.42}, "sites": [["Rb", "2e", 0.2425, 0.25, 0.2095], ["Ag", "2e", 0.4283, 0.25, 0.9002], ["Hf", "2e", 0.8052, 0.25, 0.3348], ["Te", "2e", 0.4047, 0.25, 0.6381], ["Te", "2e", 0.7666, 0.25, 0.0657], ["Te", "2e", 0.9522, 0.25, 0.6263]], "relaxed_in": "r²SCAN+rVV10", "starting_structure": "a measured one from the Crystallography Open Database"}, "ground_state": {"method": "r²SCAN+rVV10", "program": "dft", "energy_above_hull_meV_per_atom": 0, "magnetic_order": "none"}, "notes_on_the_results": {"notes": ["Without the coupling, neither edge is a threefold level that lies clear of the other bands, so no split-off energy is given."]}, "run_times": {"this_property": ["r²SCAN single point, 2 runs (12 atoms): 8 s (30 k-points) and 32 s (120 k-points) on 4 vCPUs.", "r²SCAN single point with band energies, 2 runs (12 atoms, 60 k-points): 12 s (bands at 20 k-points) and 83 s (bands at 120 k-points) on 4 vCPUs.", "r²SCAN+SOC single point with band energies (12 atoms, 48 k-points, with a search for the band edges over many further k-points): 35 s on 16 vCPUs (AMD EPYC).", "Together these used 18 vCPU-minutes."]}}